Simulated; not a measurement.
{"material": "amorphous Ta₉₁Hf₉ oxide", "family": "amorphous high-κ oxides", "design": {"base": "Ta", "second": "Hf", "second_percent": 9, "third": null, "third_percent": 0, "fourth": null, "fourth_percent": 0, "nitrogen": 0}, "nominal_atomic_percent": {"Hf": 2.6, "O": 71.06, "Ta": 26.34}, "method": "One cell of this glass, which learned potentials quenched from the melt and DFT then relaxed. One cell's values scatter about the glass's. Springs kept the hot anions from pairing. So fast a quench leaves more disorder than a real glass has, and the composition may really crystallise or unmix. VASP then calculated the cells in r²SCAN+rVV10 at one k-point, without spin. A cell counts as relaxed if no force is over 0.15 eV/Å. A learned potential proposes how the ions follow a strain or a field, and directions in which it slides are pinned. That can leave one cell's modulus a fifth too high. The moduli are Voigt's averages, an upper bound. Neighbours are counted within 1.32 times the cation's usual distance to its three nearest anions, and their means are over the cations. The mean bond length averages each kind of bond's median. The formation energy is from the elements' crystals and molecules, whose runs had their own cutoff and k-meshes, with no correction. The electrons' responses are plain r²SCAN's. The spectrum is of independent electrons on a finer mesh, with the empty bands raised by HSE06's shift. Tauc's line is fitted where α is 30,000 to 200,000 per cm, and no gap is given where it ends well below the cells' lowest transitions. The index is at 633 nm, from ε∞ in a finite field, with that spectrum's dispersion.", "check_against_measurements": {"summary": "Against measurements on dense films and bulk glasses of oxides and oxynitrides, this method's mean error, and its root-mean-square error in a change, were: density 1% low and 5% (45 cases); Young's modulus 18% low and 21% (29 cases); index 1% high and 3% (34 cases); dielectric constant κ 3% low and 37% (76 cases); Tauc gap 13% low and 23% (31 cases, and 1 with no value). Over amorphous materials of all sorts, they were 1% high and 2% for 50 bond lengths, and 1% high and 13% for 53 coordination numbers. No formation energy or thermal conductivity was compared.", "properties": {"density": {"bar": "met", "least_change_taken_as_resolved": "12%"}, "Young's modulus": {"bar": "missed, with an error in a change of 21% (23% among films), against a bar of 11% and 64% for predicting no change", "least_change_taken_as_resolved": "26%"}, "refractive index": {"bar": "missed, with an error in a change of 4.1% among films, against a bar of 3.5% and 19% for predicting no change", "least_change_taken_as_resolved": "7%"}, "dielectric constant κ": {"bar": "missed, with an error in a change of 37% (45% among films), against a bar of 15% and 90% for predicting no change", "least_change_taken_as_resolved": "57%"}, "Tauc gap": {"bar": "missed, with an error in a change of 23%, against a bar of 9% and 39% for predicting no change", "least_change_taken_as_resolved": "26%"}, "mean bond length": {"bar": "missed, with an error in a change of 2.7% among films, against a bar of 2% and 22% for predicting no change", "least_change_taken_as_resolved": "4%"}, "mean coordination number": {"bar": "missed, with an error in a change of 13% (15% among films), against a bar of 10% and 69% for predicting no change", "least_change_taken_as_resolved": "17%"}}}, "atoms_in_the_cell": {"Hf": 2, "O": 69, "Ta": 26}, "density_g_per_cm3": 7.764, "youngs_modulus_gpa": 117.467, "mean_coordination": 5.786, "mean_bond_length_angstrom": 1.978, "formation_energy_ev_per_atom": -3.068, "static_dielectric_constant": 21.678, "refractive_index": 2.127, "tauc_gap_ev": 4.712, "bulk_modulus_gpa": 82.927, "shear_modulus_gpa": 46.469, "electronic_dielectric_constant": 4.337, "hse06_gap_between_levels_at_gamma_ev": 4.365, "failures": [], "structure_from_the_learned_potential": {"cubic_cell_side_angstrom": 11.054, "positions_angstrom": {"Hf": [[2.601, 0.668, 8.521], [1.014, 2.111, 10.808]], "O": [[8.001, 0.342, 1.563], [4.935, 10.195, 4.934], [3.692, 7.983, 6.291], [10.999, 8.603, 5.128], [2.79, 1.197, 3.978], [4.65, 2.682, 0.777], [2.102, 2.221, 1.402], [4.05, 5.541, 1.307], [2.454, 9.286, 4.221], [3.799, 7.276, 8.929], [3.81, 6.899, 3.324], [6.002, 7.36, 4.887], [10.643, 3.608, 10.567], [0.772, 9.893, 7.841], [7.761, 7.306, 9.532], [5.953, 8.815, 7.64], [8.762, 3.01, 1.41], [8.523, 1.286, 10.115], [9.745, 8.456, 7.848], [6.082, 6.343, 0.17], [3.536, 10.501, 7.064], [1.917, 3.642, 4.898], [2.665, 4.69, 7.656], [6.717, 3.578, 10.351], [5.047, 9.007, 2.708], [0.277, 1.408, 8.833], [9.073, 7.107, 4.035], [0.447, 11.041, 5.246], [10.383, 7.149, 10.318], [4.194, 5.377, 5.383], [1.253, 5.985, 4.17], [7.285, 6.512, 6.974], [8.743, 5.182, 10.66], [6.895, 7.279, 2.2], [8.888, 3.231, 8.492], [3.985, 8.325, 0.524], [2.306, 1.491, 6.56], [5.054, 1.973, 5.737], [10.623, 1.176, 0.829], [8.292, 8.974, 5.936], [2.388, 2.648, 9.342], [3.999, 0.025, 1.36], [1.621, 9.983, 1.828], [7.709, 9.896, 8.962], [4.275, 4.556, 9.846], [10.159, 10.542, 3.034], [3.79, 3.64, 3.118], [5.543, 1.174, 2.892], [8.307, 2.028, 3.724], [9.343, 0.25, 6.995], [9.434, 6.326, 1.554], [0.198, 7.937, 2.618], [1.91, 0.296, 10.461], [0.492, 5.175, 1.805], [5.496, 4.303, 7.368], [6.287, 10.335, 0.25], [8.355, 8.77, 0.561], [1.438, 5.508, 10.387], [10.759, 2.594, 6.272], [3.677, 10.034, 9.446], [7.375, 9.776, 3.369], [1.603, 8.64, 10.439], [7.013, 4.486, 4.774], [6.578, 4.34, 2.008], [11.023, 2.011, 3.48], [10.077, 9.978, 10.206], [1.049, 7.17, 8.167], [4.406, 1.641, 8.426], [9.574, 4.6, 3.655]], "Ta": [[9.591, 1.175, 2.346], [7.637, 8.223, 4.338], [7.795, 8.185, 7.94], [4.182, 8.88, 7.955], [9.934, 1.86, 7.757], [3.73, 1.866, 2.228], [2.956, 5.005, 4.078], [6.122, 10.632, 2.113], [1.029, 1.964, 5.006], [10.703, 5.453, 0.139], [6.057, 5.461, 6.0], [4.015, 3.469, 8.382], [0.648, 9.518, 3.463], [4.95, 7.22, 1.663], [8.169, 10.504, 10.634], [2.32, 6.105, 8.854], [10.508, 9.797, 6.468], [0.057, 8.668, 9.408], [2.794, 9.879, 0.351], [8.506, 3.214, 10.448], [7.954, 6.984, 0.467], [4.106, 8.522, 4.518], [3.913, 0.689, 5.527], [10.666, 6.191, 3.241], [7.991, 3.745, 3.185], [5.351, 4.384, 0.497]]}}, "structure_relaxed_by_dft": {"cubic_cell_side_angstrom": 10.966, "positions_angstrom": {"Hf": [[2.432, 0.547, 8.479], [1.082, 2.193, 10.718]], "O": [[7.931, 0.421, 1.394], [4.92, 10.24, 4.924], [3.623, 7.891, 6.229], [10.916, 8.481, 5.075], [2.798, 1.204, 4.026], [4.543, 2.689, 0.747], [2.068, 2.25, 1.466], [3.95, 5.499, 1.242], [2.441, 9.271, 4.214], [3.966, 7.064, 8.867], [3.777, 6.85, 3.333], [5.949, 7.355, 4.871], [10.541, 3.574, 10.461], [0.803, 9.801, 7.789], [7.663, 7.254, 9.445], [5.882, 8.738, 7.542], [8.693, 2.987, 1.341], [8.62, 1.287, 9.766], [9.714, 8.319, 7.784], [6.006, 6.306, 0.141], [3.472, 10.391, 7.004], [1.861, 3.61, 4.911], [2.681, 4.517, 7.484], [6.601, 3.466, 10.182], [5.029, 8.946, 2.719], [0.292, 1.347, 8.799], [8.979, 7.097, 3.965], [0.384, 10.931, 5.155], [10.304, 7.012, 10.129], [4.178, 5.354, 5.435], [1.229, 5.974, 4.231], [7.346, 6.49, 6.858], [8.642, 5.145, 10.577], [6.85, 7.238, 2.191], [8.826, 3.354, 8.385], [3.98, 8.277, 0.533], [2.16, 1.404, 6.557], [4.624, 2.295, 6.123], [10.569, 1.189, 0.761], [8.277, 8.959, 5.853], [2.372, 2.595, 9.174], [4.017, 0.039, 1.414], [1.626, 10.016, 1.89], [7.665, 9.839, 8.863], [4.179, 4.465, 9.593], [10.013, 10.453, 2.95], [3.784, 3.655, 3.162], [5.564, 1.281, 2.86], [8.217, 1.999, 3.64], [9.245, 0.201, 6.97], [9.391, 6.302, 1.516], [0.234, 7.889, 2.561], [1.915, 0.336, 10.465], [0.535, 5.145, 1.822], [5.624, 4.297, 7.407], [6.242, 10.23, 0.189], [8.336, 8.714, 0.539], [1.486, 5.334, 10.318], [10.565, 2.486, 6.303], [3.48, 9.812, 9.371], [7.346, 9.781, 3.269], [1.5, 8.547, 10.617], [6.898, 4.409, 4.704], [6.488, 4.322, 1.883], [10.928, 2.025, 3.433], [10.036, 9.859, 10.067], [1.312, 7.107, 8.24], [4.344, 1.432, 8.534], [9.438, 4.597, 3.572]], "Ta": [[9.542, 1.216, 2.289], [7.55, 8.212, 4.245], [7.743, 8.147, 7.857], [4.11, 8.698, 7.9], [9.739, 1.77, 7.876], [3.713, 1.902, 2.271], [2.921, 5.0, 4.136], [6.07, 10.613, 2.029], [0.909, 1.972, 5.046], [10.654, 5.394, 0.138], [6.056, 5.417, 5.992], [4.062, 3.208, 8.065], [0.614, 9.487, 3.441], [4.898, 7.148, 1.661], [8.201, 10.43, 10.537], [2.51, 5.829, 8.82], [10.38, 9.668, 6.408], [0.17, 8.525, 9.316], [2.77, 9.819, 0.392], [8.413, 3.229, 10.301], [7.889, 6.928, 0.445], [4.092, 8.523, 4.482], [3.839, 0.742, 5.596], [10.588, 6.171, 3.229], [7.856, 3.721, 3.1], [5.224, 4.371, 0.331]]}}, "run_times": ["melt and quench on the learned potential PET-MAD-S 1.6 (with VASP's single points, to correct its pressure), 6 runs (97 to 100 atoms): 2,884 to 7,068 s each on 4 vCPUs (AMD EPYC, Intel Xeon).", "r²SCAN+rVV10 relaxation in VASP, 6 runs (97 to 100 atoms): 378 to 1,340 s each on 16 vCPUs (AMD EPYC).", "r²SCAN response to a field in VASP, 4 runs (97 to 100 atoms): 1,518 to 2,624 s each on 16 vCPUs (AMD EPYC).", "r²SCAN response to a field in VASP (again, by damped steps, as the Born charges had missed their sum rule) (100 atoms): 3,429 s on 16 vCPUs (AMD EPYC).", "r²SCAN+rVV10 force constants in VASP, 4 runs (97 to 100 atoms): 448 to 816 s each on 16 vCPUs (AMD EPYC).", "r²SCAN+rVV10 elastic constants in VASP, with no result: 831 s on 16 vCPUs (Intel Xeon).", "HSE06 levels in VASP, 4 runs (97 to 100 atoms): 226 to 358 s each on 16 vCPUs (AMD EPYC).", "r²SCAN optical spectrum in VASP, 4 runs (97 to 100 atoms): 769 to 919 s each on 16 vCPUs (AMD EPYC).", "r²SCAN+rVV10 elastic constants in VASP, 5 runs (97 to 100 atoms): 601 to 1,476 s each on 16 vCPUs (AMD EPYC)."]}